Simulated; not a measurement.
{"formula": "BaGa2Al2", "space_group": "P4/nmm", "property": "optical response and colour of a metal", "method": {"name": "r²SCAN", "program": "dft", "known_error": "In our tests on 21 metals, its reflectance near 633 nm missed the measured one by 4 percentage points in the median, but by 19 to 28 in copper, TiN and AuAl₂, and in an earlier test by 38 in VN."}, "notes": ["The spectrum is that of independent particles, without local fields or spin–orbit coupling. The free electrons' damping isn't calculated, but taken as 0.1 eV. The transitions between bands are smeared by 0.1 eV, and their lifetimes, which would smooth peaks and dips, are left out.", "A reflectance is a flat surface's at normal incidence, and the colour is that of its mirror reflection in daylight. They and ε are means over polarisations. The film is free-standing and has that mean ε, and the sunlight is AM1.5G. The sphere is far smaller than the wavelength, and a value for a range is a mean over photon energy.", "The lowest plasmon is taken as the first energy at which ε₁ rises through zero with an ε₂ under 2, or under 5 if that zero is sharp. The strongest peak of energy loss can lie far higher. Over 8 eV ε₁ often grazes zero, so the plasmon can be many eV wide, and another zero could have counted. Its energy hasn't been tested against measurement."], "caution": "The crystal's structure or ground state is in some doubt; see the notes after the results.", "values": {"unscreened_plasma_energy_of_free_electrons_eV": 4.0, "least_unscreened_plasma_energy_over_polarisations_eV": 1.85, "polarisation_of_plasmon_and_onset": "across c", "lowest_plasmon_eV": 12.04, "interband_onset_eV": null, "reflectance_percent": {"450 nm": 63, "550 nm": 59, "633 nm": 56, "650 nm": 55}, "permittivity_at_633_nm": {"ε1": 7.4, "ε2": 28}, "interband_ε2": {"0.5 eV": 37, "0.75 eV": 28, "1 eV": 23, "1.25 eV": 19, "1.5 eV": 22, "2 eV": 28, "3 eV": 19, "5 eV": 4.8}, "colour_CIELAB": {"L*": 81, "a*": -1, "b*": -4, "C*": 4}, "sunlight_absorbed_by_an_opaque_piece_percent": 40, "daylight_through_a_10_nm_film_percent": 14, "width_of_hyperbolic_range_eV": 0.0, "absorption_of_a_small_sphere_in_water_um2_per_um3": {"400 to 700 nm": 9.9, "700 to 1350 nm": 4.9}, "mean_interband_ε2_from_800_to_2500_nm": 24}, "structure": {"origin_choice": 2, "cell": {"a": 4.544, "c": 10.983}, "sites": [["Ba", "2c", 0.25, 0.25, 0.2474], ["Ga", "2a", 0.75, 0.25, 0], ["Ga", "2c", 0.25, 0.25, 0.6319], ["Al", "2b", 0.75, 0.25, 0.5], ["Al", "2c", 0.25, 0.25, 0.873]], "relaxed_in": "r²SCAN", "starting_structure": "a calculated one from the Alexandria database"}, "ground_state": {"method": "r²SCAN", "program": "dft", "energy_above_hull_meV_per_atom": 16, "magnetic_order": "none"}, "notes_on_the_results": {"notes": ["The free electrons' plasma energy is 4.00 eV (4.7 across c and 1.8 along c). The plasmon is given for light polarised across c, where the crystal conducts best. That polarisation's ε₁ first rises through zero at 1.37 eV, but with an ε₂ of 18 that is too damped to count as a plasmon. The lowest zero that is sharp, or has little loss, is the plasmon at 12.04 eV.", "Up to 8 eV, the mean ε₂ of the transitions between bands has a local peak of 30 at 2.2 eV. For light polarised across c, the ε₂ of the transitions between bands is already over 1 at 0.3 eV, the lowest energy that is looked at, so no onset is given. A clear window, in which it stays under 1 just above the plasmon, is looked for only where the plasmon lies under 5 eV.", "At 633 nm, depending on the polarisation, it reflects 55% across c and 57% along c, a contrast of 3 points by the unrounded values.", "The absorption of a small sphere of it in water has no strong, clear peak between 0.5 and 5 eV, but rises to 87 μm² per μm³ by 5 eV. The sphere's plasmon needs ε₁ near −3.5 and a small ε₂.", "From 0.3 eV, the lowest energy that is looked at, to 1.37 eV, ε₁ is negative for one polarisation and positive for another, and that is the widest of several such stretches. But to count as hyperbolic it has to be larger in size than ε₂ in both, and no such range is 0.05 eV wide. Within that stretch it comes nearest at 0.79 eV, where ε is −28 + 36i across c and 17 + 21i along c.", "The remaining notes are on the crystal's structure and ground state.", "The crystal lies 16 meV per atom above another structure of this formula, one from the Materials Project in space group I4/mmm."]}, "run_times": {"this_property": ["r²SCAN single point with independent-particle optics (10 atoms, 256 k-points, 128-point k-mesh for the optics, 117 bands, k·p interpolation between the k-points): 87 s on 4 vCPUs (Intel Xeon)."]}}